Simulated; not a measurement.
{"formula": "Sr2CaO3", "space_group": "P-3m1", "property": "point defect", "of": {"defect": "interstitial Sr"}, "method": {"name": "DD-RSH-CAM supercell at one k-point, with the atoms held where r²SCAN left them after a search in PBEsol, and corrected for its size", "program": "VASP 6.6.1, with our DFT code for the band gap and the permittivities, and pydefect 0.10.1 for the correction"}, "notes": ["Charges from +2 to 0 were calculated, in a supercell of 54 atoms whose images lie 10.7 Å apart. There, at one mean-value k-point, away from Γ, VASP relaxed six defect structures with PBEsol, and then, with r²SCAN, the best at each charge that the defect held. A relaxation stops, often at its first step in the second functional, once it is predicted to gain under 4 meV more in the first or 8 meV in the second, and that gain is counted. One that runs out of steps may have up to 50 meV left. The size correction (after Kumagai and Oba) uses a static permittivity of 16.2 to 16.4 by axis.", "Only its likeliest places were calculated, so a lower one may have been missed.", "The remaining notes are on the crystal's structure and ground state.", "The gap in r²SCAN is typically 20 to 30% too narrow, by our tests."], "caution": "Some of these results are doubtful; see the notes after them.", "structure": {"cell": {"a": 3.561, "c": 8.746}, "sites": [["Sr", "2d", "1/3", "2/3", 0.327], ["Ca", "1a", 0, 0, 0], ["O", "1b", 0, 0, 0.5], ["O", "2d", "1/3", "2/3", 0.8459]], "relaxed_in": "r²SCAN", "starting_structure": "a calculated one from the Open Quantum Materials Database"}, "values": {"stable_charges": null, "transition_levels": null}, "ground_state": {"method": "r²SCAN", "program": "our DFT code", "energy_above_hull_meV_per_atom": 25, "magnetic_order": "none"}, "notes_on_the_results": {"notes": ["VASP then ran DD-RSH-CAM on three of the defect's structures and on the perfect cell, with the atoms held. Those are the states that were stable in r²SCAN or might become so, and the hybrid hasn't tested any other charge. The valence-band top is the perfect cell's highest level, moved by r²SCAN's step from its k-point to the true top, and the gap of 6.5 eV is DD-RSH-CAM's by our DFT code. DD-RSH-CAM's share of exact exchange falls from 100% at short range to 28% at long range, which is the inverse of the crystal's electronic permittivity, and is half way between at 0.3 Å.", "Its levels in DD-RSH-CAM aren't settled, since at a charge of +1 and 0 a carrier has a wide orbital, which in so small a cell gains up to 0.5 eV too much by exchange with itself.", "Counting from the valence-band top, the study from r²SCAN's energies, in HSE06's gap of 4.9 eV, has (+2/+1) not settled; (+1/0) not settled. Not all of that study's levels are settled.", "These further numbers aren't settled. By DD-RSH-CAM's own states, at +2, +1 and 0, (+2/+1) lies 0.74 eV below the conduction-band bottom, and (+1/0) lies 0.50 eV below the conduction-band bottom. The energy of an electron in a wide orbital depends on the cell. At its one k-point, the perfect crystal's lowest empty level lies 0.38 eV above the conduction-band bottom, and the electron gains up to 0.53 eV by exchange with itself."], "on_the_method": {"known_error": "This sort of defect wasn't checked systematically, but donors' levels deeper than 0.1 eV were 0.4 eV from measured ones on average, and anion vacancies' 0.2 eV."}}, "run_times": {"this_property": ["Our DFT code, r²SCAN DFPT permittivity and Born charges with their ground state (6 atoms, 144 k-points, further k-points of its own for the field's response): 14 s on 4 vCPUs (AMD EPYC).", "Our DFT code, RPA@r²SCAN dielectric matrix at one q-point with its ground state (6 atoms, 9 k-points, 862 empty bands, 150 eV screening cutoff): 11 s on 4 vCPUs (Intel Xeon).", "Our DFT code, DD-RSH-CAM single point (6 atoms, 81 k-points): 13 s on 16 vCPUs (AMD EPYC).", "Our DFT code, DD-RSH-CAM's screened stand-in single point with band energies (6 atoms, 81 k-points, bands at 1 k-point): 17 s on 16 vCPUs (AMD EPYC).", "Our DFT code, r²SCAN single point (6 atoms, 144 k-points): 5 s on 4 vCPUs (AMD EPYC).", "Our DFT code, HSE06 single point with band energies (6 atoms, 81 k-points, bands at 1 k-point): 13 s on 16 vCPUs (AMD EPYC).", "Our DFT code, r²SCAN single point with band energies (6 atoms, 243 k-points, bands at 4 k-points): 5 s on 4 vCPUs (AMD EPYC).", "Our DFT code, r²SCAN DFPT Γ-point phonons, permittivity and Born charges with their ground state (6 atoms, 144 k-points, further k-points of its own for the field's response): 26 s on 4 vCPUs (AMD EPYC).", "pydefect, finite-size charge corrections, 15 runs: 2 to 3 s each on 4 vCPUs, summing to 34 s.", "Its runs, timed or not, include those on the perfect crystal, and the semilocal search for the defect's structures."]}}